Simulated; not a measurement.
{"formula": "C6H14N4O6", "space_group": "P2_1/c", "property": "Bader charges", "method": {"name": "r²SCAN+rVV10, with Bader's analysis of the density", "program": "our DFT code", "known_error": "In our tests on over 100 crystals, our DFT code's and VASP's mean charges of an element differed by 0.01 e in the median, and by about 0.3 e at most, in perchlorates, where our DFT code's match a calculation with all the electrons."}, "notes": ["Sites are numbered by element in the order of the structure's list, and are given only where an element's atoms differ by 0.05 e or more.", "A Bader charge is not an oxidation state: in a salt it's usually smaller, and in an alloy it also counts how the atoms share the space.", "Our own script averages the atoms' charges, and gives any maximum of the density on a bond between two like atoms of a non-metal or metalloid to those atoms.", "The remaining notes are on the crystal's structure and ground state.", "In a crystal of molecules, the gap in r²SCAN+rVV10 was typically 35 to 45% narrower than by G₀W₀ in our tests."], "values": {"mean_charges_e": {"C": 1.38, "H": 0.32, "O": -1.26, "N": -1.31}, "charges_of_unlike_sites_e": {"C1": 2.02, "C2": 0.36, "C3": 1.75, "H1": 0.48, "H2": 0.66, "H3": 0.5, "H4": 0.49, "H5": 0.03, "H6": 0.05, "H7": 0.06}, "mean_basin_volumes_Å3": {"C": 5.6, "H": 4.0, "O": 15.5, "N": 15.4}}, "structure": {"cell": {"a": 4.914, "b": 10.496, "c": 10.011, "beta": 106.05}, "sites": [["C", "4e", 0.0641, 0.1584, 0.2352], ["C", "4e", 0.3395, 0.0895, 0.0787], ["C", "4e", 0.4027, 0.5359, 0.0353], ["H", "4e", 0.0661, 0.6569, 0.7468], ["H", "4e", 0.1448, 0.5092, 0.1545], ["H", "4e", 0.168, 0.7293, 0.1432], ["H", "4e", 0.2304, 0.2219, 0.6182], ["H", "4e", 0.1933, 0.0518, -0.016], ["H", "4e", 0.4165, 0.0114, 0.1508], ["H", "4e", 0.5165, 0.1338, 0.051], ["O", "4e", 0.0457, 0.0433, 0.2721], ["O", "4e", 0.2825, 0.0396, 0.6053], ["O", "4e", 0.3703, 0.651, 0.0242], ["N", "4e", 0.0543, 0.747, 0.7102], ["N", "4e", 0.2073, 0.1859, 0.1432]], "relaxed_in": "r²SCAN+rVV10", "starting_structure": "a measured one from the Crystallography Open Database"}, "ground_state": {"method": "r²SCAN+rVV10", "program": "our DFT code", "energy_above_hull_meV_per_atom": 110, "magnetic_order": "none"}, "notes_on_the_results": {"notes": ["The remaining notes are on the crystal's structure and ground state.", "Its volume ends 10% smaller than in the measured structure from which it began. The calculation leaves out thermal and zero-point expansion.", "Another structure of this formula, a measured one (COD 2101616) in space group P2_1/c too, made of separate CH₄ON₂ and C₄H₆O₄ groups, lies 39 meV per atom below the crystal."]}, "run_times": {"this_property": ["Our DFT code, r²SCAN+rVV10 single point with Bader charges (60 atoms, 72 k-points): 16 s on 16 vCPUs (AMD EPYC)."]}}